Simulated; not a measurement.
{"formula": "Pb2ZrTiO6", "space_group": "R3m", "property": "a dopant's or impurity's charge states, levels and formation energy", "of": {"defect": "La on Ti's site"}, "series": ["Guests on Ti's site in Pb2ZrTiO6 (R3m)", "La on Ti's site in different crystals"], "results": {"r²SCAN": {"method": {"name": "r²SCAN supercell at one k-point, searched from several starting structures in PBEsol, corrected for its size, and set against HSE06's band edges", "program": "VASP 6.6.1 for the supercells and the alignment of the band edges, and our DFT code for the host's permittivities, gap in HSE06 and competing phases, with our own scripts for the search, the relaxations and the size correction", "known_error": "As it's run here, 23 levels of single acceptors were 0.20 eV from measured ones on average, or 48% of their mean depth, and mostly too deep. It gave no value for 1 more, which may be the harder ones. The tests of the method as it's run here weren't blind: the calculation, and our rules for which values count, were refined after results on those cases had been seen, though nothing was fitted to them. With earlier builds and no larger supercell, a blind test missed our pass mark on 15 acceptors, whose depths were 0.20 eV from measured ones on average (75% of the mean depth), and mostly too large. Formation energies were checked only for 8 interstitial 3d metals in Si, and were 0.43 eV (16%) from measured ones on average, and mostly too low.", "formation_energies": "They are VASP's, and aren't shifted to our DFT code's, since no repeat in that code gave one. Only one of the host's elements is set by our DFT code's formation energy of the host. VASP's PAW files here are lighter, and on 247 binary compounds such files' formation energies differed from our DFT code's by 2% on average, but by up to 0.6 eV an ion in oxides."}, "values": {"stable_charges": null, "transition_levels": null, "formation_energy_with_fermi_level_at_valence_band_top_eV": null, "formation_energy_with_fermi_level_in_mid_gap_eV": null}}, "HSE06": {"method": {"name": "HSE06 supercell at one k-point, with the atoms relaxed from where r²SCAN left them after a search in PBEsol, and also from where the other hybrid did, and corrected for its size", "program": "Our DFT code, after the semilocal runs in VASP 6.6.1, with our own scripts for the search, the relaxations and the size correction", "known_error": "As it's run here, 22 levels of single acceptors were 0.12 eV from measured ones on average, or 29% of their mean depth. It gave no value for 2 more, which may be the harder ones. The tests of the method as it's run here weren't blind: the calculation, and our rules for which values count, were refined after results on those cases had been seen, though nothing was fitted to them."}, "values": {"stable_charges": null, "transition_levels": null}}, "DD-RSH-CAM": {"method": {"name": "DD-RSH-CAM supercell at one k-point, with the atoms relaxed from where r²SCAN left them after a search in PBEsol, and also from where the other hybrid did, and corrected for its size", "program": "Our DFT code, after the semilocal runs in VASP 6.6.1, with our own scripts for the search, the relaxations and the size correction", "known_error": "As it's run here, 20 levels of single acceptors were 0.53 eV from measured ones on average, or 122% of their mean depth, and mostly too deep. We count that as a miss. It gave no value for 4 more, which may be the harder ones. The tests of the method as it's run here weren't blind: the calculation, and our rules for which values count, were refined after results on those cases had been seen, though nothing was fitted to them."}, "values": {"stable_charges": null, "transition_levels": null}}}, "explaining_quantities": {"about": "These are for the first supercell, and the charges that came out stable, except those whose energy is only an estimate. Each functional relaxes from the last one's structure, and stops once it's predicted to gain under 8 meV more (16 in r²SCAN, after its first step), so distances may be a few hundredths of an Å off its own minimum, or still the last one's. One k-point can split bonds that should be equal, by as much as 6% for a soft centre in a narrow gap, and so a splitting of that size doesn't show a real distortion. A guest's move off its site may be false too. Orbitals are Kohn–Sham ones at the supercell's one k-point, which misses the band edges, and count from that functional's own valence-band top with no correction for the cell's charge, so they aren't transition levels. The nearest atoms needn't all be bonded.", "host_band_edges_on_r²SCAN's_structure_with_the_mean_potentials_aligned": {"r²SCAN": {"valence_band_top_eV": 0.0, "conduction_band_bottom_eV": 2.99}, "HSE06": {"valence_band_top_eV": -0.43, "conduction_band_bottom_eV": 3.45}}, "r²SCAN": {"moments_and_shares": "within VASP's atomic spheres", "nearest_atoms_of_the_replaced_atom_Å": {"O": [2.07, 2.07, 2.07]}, "by_charge": {"+3": {"is_settled": false, "nearest_atoms_Å": {"O": [2.2, 2.22, 2.32, 2.34, 2.38, 2.63]}, "guest_off_its_site_Å": 0.09, "largest_move_of_a_host_atom_Å": 1.5, "the_cell's_moment_μB": 0, "highest_filled_orbital": {"eV": -0.07, "percent_on_the_guest": 1}, "lowest_empty_orbital": {"eV": 1.44, "percent_on_the_guest": 0}}, "0": {"is_settled": false, "nearest_atoms_Å": {"O": [2.25, 2.26, 2.3, 2.35, 2.38, 2.38]}, "guest_off_its_site_Å": 0.09, "largest_move_of_a_host_atom_Å": 0.76, "percent_of_the_trapped_carrier_on_the_guest": 0}, "-1": {"is_settled": false, "nearest_atoms_Å": {"O": [2.26, 2.26, 2.27, 2.37, 2.38, 2.4]}, "guest_off_its_site_Å": 0.08, "largest_move_of_a_host_atom_Å": 0.6, "the_cell's_moment_μB": 0, "highest_filled_orbital": {"eV": -0.05, "percent_on_the_guest": 0}, "lowest_empty_orbital": {"eV": 3.09, "percent_on_the_guest": 0}}}}, "HSE06": {"moments_and_shares": "Hirshfeld's and Voronoi's, in our DFT code", "nearest_atoms_of_the_replaced_atom_Å": {"O": [1.88, 1.88, 1.89, 2.09, 2.09, 2.09]}, "by_charge": {"+3": {"is_settled": false, "nearest_atoms_Å": {"O": [2.22, 2.25, 2.32, 2.33, 2.35, 2.62]}, "guest_off_its_site_Å": 0.18, "largest_move_of_a_host_atom_Å": 1.51, "the_cell's_moment_μB": 0, "highest_filled_orbital": {"eV": -0.1, "percent_on_the_guest": 0}, "lowest_empty_orbital": {"eV": 2.7, "percent_on_the_guest": 1}}, "-1": {"is_settled": false, "nearest_atoms_Å": {"O": [2.24, 2.24, 2.25, 2.37, 2.38, 2.4]}, "guest_off_its_site_Å": 0.07, "largest_move_of_a_host_atom_Å": 0.55, "the_cell's_moment_μB": 0, "highest_filled_orbital": {"eV": -0.16, "percent_on_the_guest": 0}, "lowest_empty_orbital": {"eV": 4.08, "percent_on_the_guest": 0}}}}, "DD-RSH-CAM": {"moments_and_shares": "Hirshfeld's and Voronoi's, in our DFT code", "nearest_atoms_of_the_replaced_atom_Å": {"O": [1.88, 1.88, 1.88, 2.09, 2.09]}, "by_charge": {"+3": {"is_settled": false, "nearest_atoms_Å": {"O": [2.21, 2.25, 2.33, 2.34, 2.36, 2.61]}, "guest_off_its_site_Å": 0.17, "largest_move_of_a_host_atom_Å": 1.53, "the_cell's_moment_μB": 0, "highest_filled_orbital": {"eV": -0.11, "percent_on_the_guest": 0}, "lowest_empty_orbital": {"eV": 3.27, "percent_on_the_guest": 1}}, "-1": {"is_settled": false, "nearest_atoms_Å": {"O": [2.23, 2.24, 2.25, 2.35, 2.36, 2.38]}, "guest_off_its_site_Å": 0.08, "largest_move_of_a_host_atom_Å": 0.48, "the_cell's_moment_μB": 0, "highest_filled_orbital": {"eV": -0.25, "percent_on_the_guest": 0}, "lowest_empty_orbital": {"eV": 4.78, "percent_on_the_guest": 0}}}}}, "structure": {"host": {"relaxed_in": "r²SCAN", "relaxed_by": "our DFT code", "cell": {"a": 5.734, "c": 14.243}, "sites": [["Pb", "3a", 0, 0, 0], ["Pb", "3a", 0, 0, 0.4975], ["Zr", "3a", 0, 0, 0.7297], ["Ti", "3a", 0, 0, 0.2297], ["O", "9b", 0.1667, 0.8333, 0.2936], ["O", "9b", 0.1768, 0.8232, 0.7988]], "starting_structure": "a calculated one from the Materials Project"}, "defect_in_r²SCAN": {"supercell_vectors_Å": [[5.734, -6.621, -4.748], [-2.867, 8.276, -4.748], [5.734, 6.621, 4.748]], "the_16_nearest_atoms_from_the_guest_by_charge_Å": {"+3, not settled": [["O", -0.27, 1.97, 0.94], ["O", 1.42, -1.45, 0.9], ["O", -2.07, -0.63, 0.85], ["O", 1.5, 0.37, -1.76], ["O", -1.43, 0.24, -1.89], ["O", -1.5, -1.22, -1.79], ["Pb", 2.84, -1.81, -1.14], ["Pb", -2.93, 1.61, 1.3], ["Pb", 2.8, 1.97, 1.39], ["Pb", 0.11, -3.44, 1.37], ["Pb", 0.08, 3.56, -1.18], ["Pb", 0.02, 0.02, 3.76], ["Pb", 0.22, 0.1, -3.79], ["Pb", -3.44, -1.65, -0.73], ["Zr", 2.83, -1.58, 2.35], ["Zr", -0.16, 3.38, 2.32]], "0, not settled": [["O", 0.39, 2.06, 0.83], ["O", -2.01, -0.59, 0.84], ["O", 1.42, -1.58, 0.86], ["O", -0.5, -1.58, -1.67], ["O", 1.67, 0.37, -1.65], ["O", -1.12, 1.23, -1.71], ["Pb", 0.03, 0.0, -3.49], ["Pb", -2.96, -1.67, -1.1], ["Pb", 0.05, 3.4, -1.14], ["Pb", 2.94, -1.73, -1.13], ["Pb", -2.98, 1.68, 1.35], ["Pb", 2.93, 1.78, 1.33], ["Pb", 0.09, -3.4, 1.49], ["Pb", 0.1, -0.01, 3.75], ["Zr", -2.9, -1.65, 2.33], ["Zr", 0.02, 3.35, 2.32]], "-1, not settled": [["O", -1.97, -0.64, 0.89], ["O", 0.42, 2.05, 0.85], ["O", 1.56, -1.41, 0.84], ["O", -0.5, -1.59, -1.68], ["O", -1.11, 1.24, -1.7], ["O", 1.67, 0.34, -1.68], ["Pb", 0.02, 0.01, -3.5], ["Pb", 2.94, -1.71, -1.09], ["Pb", 0.04, 3.41, -1.11], ["Pb", -2.99, -1.68, -1.07], ["Pb", 0.08, -3.38, 1.35], ["Pb", 2.91, 1.76, 1.35], ["Pb", -2.97, 1.64, 1.38], ["Pb", 0.09, -0.05, 3.76], ["Zr", -0.01, 3.34, 2.32], ["Zr", -2.88, -1.69, 2.35]]}}}, "notes": {"on all the methods": ["Charges from +3 to −1 were calculated, in a supercell of 60 atoms whose images lie 10.0 Å apart. There, at one mean-value k-point, away from Γ, VASP relaxed 27 defect structures with PBEsol, and then, with r²SCAN, the best at each charge that the defect held. A relaxation stops, often at its first step in the second functional, once it is predicted to gain under 4 meV more in the first or 8 meV in the second (16 after its first step), and that gain is counted. One that runs out of steps may have up to 50 meV left. The size correction (after Kumagai and Oba) uses a static permittivity of 30 to 177 by axis.", "This La has no valence electron left to give once the defect's charge is −1, so at +3 the further holes are on the host's atoms.", "Only the nearest neighbours are listed, so longer bonds may be left out.", "Every value leaves out spin–orbit coupling, which in r²SCAN narrows the host's gap by 0.03 eV (1%).", "The host was relaxed with its symmetry kept. On a coarser k-mesh that both codes took, VASP's gap with the supercell's PAW files differs from our DFT code's in HSE06 by −0.056 eV (−1.4%), and in DD-RSH-CAM by +0.013 eV (+0.3%). The conduction-band bottom is set by our DFT code's gap, so depths below it from VASP's cells would change by as much against VASP's own.", "DD-RSH-CAM's share of exact exchange comes from the electronic permittivity in r²SCAN, and wasn't made self-consistent. Fitted to the screening in the random-phase approximation on r²SCAN's bands, its inverse range is 1.40 Å⁻¹.", "The search can miss a lower structure. In the quickest 59 settled defects of a random sample, twelve further random starting structures at each charge that they held lowered the least energy at some Fermi level by over 0.1 eV in 8, in r²SCAN's first supercell, and by up to 1.3 eV (26% of that gap). This record's search had no such random structures.", "To scale any error here, 0.1 eV is 2.6% of this crystal's gap in HSE06. The tests and other runs of ours that the methods' notes cite mostly used earlier builds of the programs."], "on r²SCAN": ["The band edges are HSE06's, by our DFT code, 3.9 eV apart, with the top placed by VASP. Aligned by the mean electrostatic potential, HSE06's valence-band top lies 0.43 eV below r²SCAN's, and its conduction-band bottom 0.46 eV above r²SCAN's, whose gap is 2.99 eV with the supercell's settings. Unless it is said below, a deep level stays put while those edges move, so its depth changes by that edge's shift.", "The defect's levels aren't settled, since at a charge of +3, +1, 0 and −1 a rearrangement reached the far half of the cell. Started from the same rearrangement, the perfect supercell gains nothing that matters in PBEsol, so the rearrangement is the defect's own, and reaches too far for this cell.", "The study goes on without counting those runs of the defect, so none of the numbers below is settled. As the Fermi level rises through the gap, the defect's charge goes from +3 to 0, then −1. (+3/0) isn't settled: at a charge of +2, its electron might trap itself in so polar a crystal, and no distortion that would trap it was calculated. Whatever that state's energy, the charges +3 and +1 cross 0.90 eV above the valence-band top and 2.98 eV below the conduction-band bottom. (0/−1) lies 0.46 eV above the valence-band top and 3.42 eV below the conduction-band bottom: its hole traps itself on and around one Pb (one with 5 O neighbours). That comes from the closed shell's own orbital, counted from the band edge, which avoids the self-interaction that spreads such a carrier. This level moves with that edge, so HSE06's shift is no part of its depth. In our tests a carrier that spreads this far over its neighbours came out 0.2 to 0.3 eV too deep in a cell of the usual size.", "At a charge of −1, it has 6 O at 2.26 to 2.40 Å, where Ti had 6 O at 1.89 to 2.09 Å. At a charge of +3, it has 6 O at 2.20 to 2.63 Å, where Ti had 6 O at 1.89 to 2.09 Å, and one O atom has moved 1.5 Å off its site, and two O have formed a bond of 1.46 Å. At a charge of 0 the defect has the trapped hole. 28% of its orbital is on one Pb, with 43% in all on four O nearby. The Pb's 5 bonds to O, of 2.47 to 2.64 Å, shorten by between 0.10 and 0.22 Å.", "Formation energy, not settled: 1.96 eV with the Fermi level in mid-gap (2.29 eV at the valence-band top and 0.02 eV at the conduction-band bottom), under the conditions of growth that favour the defect most, with chemical potentials, counted from the elements at 0 K, of −8.12 eV for La and −8.05 eV for Ti, in equilibrium with O₂ gas at 1000 K and 1 bar, solid PbO from the Materials Project, solid PbTiO₃ from the Materials Project and solid La₂Ti₂O₇ from the Materials Project. These energies put the crystal 31 meV per atom above its competing phases of other formulas, so it is taken as level with them, which narrows the chemical potentials' range or fixes them.", "At a charge of 0 the defect can capture an electron from the conduction-band bottom, which frees 3.42 eV. Its luminescence isn't settled, since its levels aren't, so these numbers are only for information. The atoms then move, by 3.2 amu^½ Å in mass-weighted distance, and give 0.81 eV to phonons, so the emission peaks at 2.61 eV. Of that relaxation, 0.29 eV is the correction for the cell's size, mostly for the ions' polarisation beyond it. The motion and its forces are only those within the cell. By the forces that set off that motion, the phonons' mean energy is 51 meV, and so the Huang–Rhys factor is 16. That makes the band 0.48 eV wide at half its height in the cold, and 0.55 eV at 300 K. The two states' parabolas cross 2.1 eV up, which is the classical barrier to capture without light. Any error in HSE06's gap passes into these energies.", "At a charge of +3, +2, +1, 0 and −1 at least one starting structure didn't settle, or moved atoms too far out for this cell, and is left out. Where La has a partly filled d or f shell, its levels are less sure, since r²SCAN misplaces such a shell.", "These further numbers aren't settled. States at a charge of +3, +1, 0 and −1 aren't counted, since a rearrangement reached the far half of the cell. A state at a charge of +2 isn't counted, since this method can't put a further, loosely held hole on the same footing as the trapped first one. If they are counted, then by r²SCAN's own states, at +3, +2, +1, 0 and −1, without the trapped one, (+3/−1) lies 0.79 eV above the valence-band top, the metastable (+3/+2) lies 0.94 eV below the conduction-band bottom, the uncounted state at a charge of +1 misses being stable by 0.21 eV and the uncounted state at a charge of 0 misses being stable by 0.71 eV. A carrier in a wide orbital is counted from its band edge there, and moves with it from r²SCAN to HSE06. The energy of so spread a hole depends on the cell. At its one k-point, the perfect crystal's highest filled level lies 0.29 eV below the valence-band top. The formation energy in mid-gap is then 1.62 eV, under the conditions of growth that favour the defect most.", "The chemical potentials rest on energies at 0 K in r²SCAN, by our DFT code, of the elements, the host and any competing phases, each relaxed within its symmetry and searched for lower magnetic states in small cells. Those phases were picked from lists of known and predicted crystals by earlier calculations and learned potentials' estimates, so one may have been missed. Unmeasured cells that seem to be only the host with a little of the guest weren't counted."], "on HSE06": ["The defect's levels aren't settled, since at a charge of +3, +1, 0 and −1 a rearrangement reached the far half of the cell. Started from the same rearrangement, the perfect supercell gains nothing that matters in PBEsol, so the rearrangement is the defect's own, and reaches too far for this cell. The study goes on without counting those runs of the defect, so none of the numbers below is settled.", "Our DFT code then relaxed the perfect cell and ten of the defect's structures in HSE06, on the same lattice. The perfect cell's atoms moved by up to 0.04 Å, which gained 0.07 eV, and the defect's structures were given the same moves beforehand. The valence-band top and the gap of 3.92 eV are HSE06's by our DFT code for the crystal's own cell, whose atoms were relaxed likewise, but on a k-mesh and with its symmetry kept. That widened the gap by 0.04 eV.", "At each structure's end our DFT code searched for a lower electronic state, with the net spin free. The atoms were held in that search, so it can miss a state that is lower only once they have moved. For the states that count it found none more than 0.03 eV lower.", "At a charge of +3 the defect was also relaxed from the structure and spin that it has in DD-RSH-CAM, which gave the state that counts, whose gain on relaxing is from there.", "As the Fermi level rises through the gap, the defect's charge goes from +3 to −1. (+3/−1) isn't settled: at a charge of +2, its electron might trap itself in so polar a crystal, and no distortion that would trap it was calculated. Whatever that state's energy, the charges +3 and +1 cross 0.97 eV above the valence-band top and 2.95 eV below the conduction-band bottom. The charge of −1 may not be stable at all, since the state at a charge of +2 may lie lower.", "Counting from the valence-band top, the study from r²SCAN's energies, in HSE06's gap of 3.88 eV on r²SCAN's structure, has (+3/0) unsettled at 0.38 eV; (0/−1) at 0.46 eV. That study's energy at a charge of 0 isn't plain r²SCAN's, whose self-interaction tends to spread a carrier. The trapped hole's energy is taken from its orbital, as calculated in the same structure without that carrier.", "At a charge of −1, it has 6 O at 2.24 to 2.40 Å, where Ti had 6 O at 1.87 to 2.11 Å. At a charge of +3, it has 6 O at 2.22 to 2.62 Å, where Ti had 6 O at 1.87 to 2.11 Å, and one O atom has moved 1.5 Å off its site, and two O have formed a bond of 1.42 Å.", "The defect's own relaxation in HSE06 gained 0.07 eV at +3, 0.11 eV at +1, 0.10 eV at 0 and 0.11 eV at −1. With self-interaction taken out, the study in r²SCAN traps a hole 0.46 eV from the valence-band top, at a charge of 0. Methods can differ by half an eV or more on such a carrier, even on one structure.", "At a charge of 0 the defect can capture an electron from the conduction-band bottom, which frees 3.66 eV. Its luminescence isn't settled, since its levels aren't, so these numbers are only for information. The atoms then move, by 3.6 amu^½ Å in mass-weighted distance, and give 0.96 eV to phonons, so the emission peaks at 2.70 eV. Of that relaxation, 0.25 eV is the correction for the cell's size, mostly for the ions' polarisation beyond it. The motion and its forces are only those within the cell. By the forces that set off that motion, the phonons' mean energy is 51 meV, and so the Huang–Rhys factor is 19. That makes the band 0.52 eV wide at half its height in the cold, and 0.60 eV at 300 K. The two states' parabolas cross 1.9 eV up, which is the classical barrier to capture without light. Any error in HSE06's gap passes into these energies. This capture is at the level (0/−1), 0.26 eV above the valence-band top and 3.66 eV below the conduction-band bottom. That isn't among the levels above, since the state at a charge of 0 misses being stable by 0.22 eV where it comes nearest. In that state, with one unpaired electron and 75% of the atoms' spin on one Pb and three O, it has 6 O at 2.25 to 2.40 Å, where Ti had 6 O at 1.87 to 2.11 Å, and 2 O atoms have moved 0.6 to 0.7 Å off their sites.", "At a charge of +3, +2, +1, 0 and −1 at least one starting structure didn't settle, or moved atoms too far out for this cell, and is left out. Where La has a partly filled d or f shell, its levels are less sure, since its starting structures and spins come from semilocal functionals, and a hybrid too can misplace such a shell.", "These further numbers aren't settled. States at a charge of +3, +1, 0 and −1 aren't counted, since a rearrangement reached the far half of the cell before the hybrid's own relaxation. A state at a charge of +2 isn't counted, since a carrier is held only weakly or loosely, and a distortion that wasn't calculated might trap it. If they are counted, then by HSE06's own states, at +3, +2, +1, 0 and −1, (+3/−1) lies 0.75 eV above the valence-band top, the metastable (+3/+2) lies 1.27 eV below the conduction-band bottom, the uncounted state at a charge of +1 misses being stable by 0.26 eV, the uncounted state at a charge of 0 misses being stable by 0.39 eV and the uncounted state at a charge of +2 misses being stable by 1.91 eV."], "on DD-RSH-CAM": ["The defect's levels aren't settled, since at a charge of +3, +1, 0 and −1 a rearrangement reached the far half of the cell. Started from the same rearrangement, the perfect supercell gains nothing that matters in PBEsol, so the rearrangement is the defect's own, and reaches too far for this cell. The study goes on without counting those runs of the defect, so none of the numbers below is settled.", "Our DFT code then relaxed the perfect cell and ten of the defect's structures in DD-RSH-CAM, on the same lattice. The perfect cell's atoms moved by up to 0.06 Å, which gained 0.17 eV, and the defect's structures were given the same moves beforehand. The valence-band top and the gap of 4.42 eV are DD-RSH-CAM's by our DFT code for the crystal's own cell, whose atoms were relaxed likewise, but on a k-mesh and with its symmetry kept. That widened the gap by 0.05 eV. DD-RSH-CAM's share of exact exchange falls from 100% at short range to 16% at long range, which is the inverse of the crystal's electronic permittivity, and is half way between at 0.3 Å. Where a band edge is made of d levels whose shell isn't full, DD-RSH-CAM's gap can be far too wide: by 1 to 3 eV in the monoxides from MnO to NiO (Liu et al., 2020, J. Phys.: Condens. Matter 32, 015502). In our tests it is 0.7 eV too wide in TiO₂, whose shell is empty, and in LiCoO₂, whose cobalt has no moment, it is 6.5 eV where HSE06 gives 4.2.", "At each structure's end our DFT code searched for a lower electronic state, with the net spin free. The atoms were held in that search, so it can miss a state that is lower only once they have moved. For the states that count it found none more than 0.03 eV lower.", "At a charge of +3 the defect was also relaxed from the structure and spin that it has in HSE06, which gave no clearly lower state that it holds tightly.", "As the Fermi level rises through the gap, the defect's charge goes from +3 to −1. (+3/−1) isn't settled: at a charge of +2, its electron might trap itself in so polar a crystal, and no distortion that would trap it was calculated. Whatever that state's energy, the charges +3 and +1 cross 1.22 eV above the valence-band top and 3.19 eV below the conduction-band bottom. The charge of −1 may not be stable at all, since the state at a charge of +2 may lie lower.", "Counting from the valence-band top, the study from r²SCAN's energies, in HSE06's gap of 3.9 eV, has (+3/0) unsettled at 0.38 eV; (0/−1) at 0.46 eV. That puts (0/−1) 3.42 eV below HSE06's conduction-band bottom. That study's energy at a charge of 0 isn't plain r²SCAN's, whose self-interaction tends to spread a carrier. The trapped hole's energy is taken from its orbital, as calculated in the same structure without that carrier.", "At a charge of −1, it has 6 O at 2.23 to 2.38 Å, where Ti had 6 O at 1.86 to 2.11 Å. At a charge of +3, it has 6 O at 2.21 to 2.61 Å, where Ti had 6 O at 1.86 to 2.11 Å, and one O atom has moved 1.5 Å off its site, and two O have formed a bond of 1.41 Å.", "The defect's own relaxation in DD-RSH-CAM gained 0.54 eV at +3, 0.25 eV at +1, 0.29 eV at 0 and 0.34 eV at −1. With self-interaction taken out, the study in r²SCAN traps a hole 0.46 eV from the valence-band top, at a charge of 0. Methods can differ by half an eV or more on such a carrier, even on one structure.", "At a charge of 0 the defect can capture an electron from the conduction-band bottom, which frees 3.97 eV. Its luminescence isn't settled, since its levels aren't, so these numbers are only for information. The atoms then move, by 4.5 amu^½ Å in mass-weighted distance, and give 1.09 eV to phonons, so the emission peaks at 2.88 eV. Of that relaxation, 0.23 eV is the correction for the cell's size, mostly for the ions' polarisation beyond it. The motion and its forces are only those within the cell. By the forces that set off that motion, the phonons' mean energy is 50 meV, and so the Huang–Rhys factor is 22. That makes the band 0.55 eV wide at half its height in the cold, and 0.64 eV at 300 K. The two states' parabolas cross 1.9 eV up, which is the classical barrier to capture without light. Any error in DD-RSH-CAM's gap passes into these energies. This capture is at the level (0/−1), 0.45 eV above the valence-band top and 3.97 eV below the conduction-band bottom. That isn't among the levels above, since the state at a charge of 0 misses being stable by 0.31 eV where it comes nearest. In that state, with one unpaired electron and 79% of the atoms' spin on one Pb and three O, it has 6 O at 2.24 to 2.40 Å, where Ti had 6 O at 1.86 to 2.11 Å, and 2 O atoms have moved 0.6 to 0.7 Å away from the defect's site.", "At a charge of +3, +2, +1, 0 and −1 at least one starting structure didn't settle, or moved atoms too far out for this cell, and is left out. Where La has a partly filled d or f shell, its levels are less sure, since its starting structures and spins come from semilocal functionals, and a hybrid too can misplace such a shell.", "These further numbers aren't settled. States at a charge of +3, +1, 0 and −1 aren't counted, since a rearrangement reached the far half of the cell before the hybrid's own relaxation. A state at a charge of +2 isn't counted, since a carrier is held only weakly or loosely, and a distortion that wasn't calculated might trap it. If they are counted, then by DD-RSH-CAM's own states, at +3, +2, +1, 0 and −1, (+3/−1) lies 0.95 eV above the valence-band top, the metastable (+3/+2) lies 1.79 eV below the conduction-band bottom, the uncounted state at a charge of +1 misses being stable by 0.32 eV, the uncounted state at a charge of 0 misses being stable by 0.38 eV and the uncounted state at a charge of +2 misses being stable by 1.67 eV."]}, "run_times": ["HSE06 single point, with a search for lower states, in our DFT code, 2 runs (60 atoms): 106 to 232 s each on 8 vCPUs (AMD EPYC).", "HSE06 relaxation, with a search for lower states, in our DFT code, 11 runs (60 atoms): 218 to 1,420 s each on 8 vCPUs (AMD EPYC, Intel Xeon).", "HSE06 band edges of the host in our DFT code (10 atoms): 26 s on 16 vCPUs (AMD EPYC).", "HSE06 relaxation of the host's own cell in our DFT code (10 atoms): 149 s on 8 vCPUs (Intel Xeon).", "HSE06 band edges of the host in our DFT code (10 atoms): 80 s on 8 vCPUs (Intel Xeon).", "DD-RSH-CAM single point, with a search for lower states, in our DFT code, 2 runs (60 atoms): 134 to 562 s each on 8 vCPUs (AMD EPYC).", "DD-RSH-CAM relaxation, with a search for lower states, in our DFT code, 12 runs (60 atoms): 348 to 9,003 s each on 8 vCPUs (AMD EPYC, Intel Xeon).", "DD-RSH-CAM band edges of the host in our DFT code (10 atoms): 46 s on 16 vCPUs (AMD EPYC).", "DD-RSH-CAM relaxation of the host's own cell in our DFT code (10 atoms): 126 s on 8 vCPUs (AMD EPYC).", "DD-RSH-CAM band edges of the host in our DFT code (10 atoms): 94 s on 8 vCPUs (AMD EPYC)."]}